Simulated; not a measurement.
{"formula": "Sr2Ti6O13", "space_group": "C2/m", "property": "surface energy and band edges", "of": {"face": "(2 0 -1)", "termination": "O, with O at 0.28 Å and Sr at 0.60 Å beneath it as cut"}, "method": {"name": "r²SCAN+U (U = 1.4 eV on Ti) on a slab", "program": "dft", "known_error": "Magnets with a gap are untested, and on ten faces of other crystals ionisation energies were on average 0.8 eV too low in r²SCAN and 0.4 eV off in HSE06, and up to 1.7 and 1.1 too low. No slab in those tests had a U."}, "notes": ["The slab was started in the crystal's magnetic order, and no other was tried at the face.", "The moments are sizes, for each element's outermost atoms, however deep those lie. Each is within a sphere whose radius is about 0.4 of its atom's shortest bond, so a change in that bond at the face changes the value by that alone.", "With a U, the d or f electrons at a face may have several states, and no other was sought.", "The slab is bare and stoichiometric. A learned potential (PET-OMat) chose its cut and starting positions, from which r²SCAN+U relaxed it, with its middle held. A reconstruction may have been missed.", "The remaining notes are on the crystal's structure and ground state.", "r²SCAN+U can choose the wrong magnetic order, or give one to a crystal that really has none.", "A U can give moments to a compound with one d electron that really has none, as it does the metal SrVO₃, and VO₂, whose ions really pair."], "values": {"surface_energy_J_per_m2": 0.81, "ionisation_energy_eV": 3.61, "electron_affinity_eV": 2.8, "gap_at_face_eV": 0.8, "tensile_surface_stress_averaged_over_directions_N_per_m": 0.1, "outer_atoms_move_out_from_slab_middle_A": {"O": -0.02}, "moment_within_spheres_of_topmost_atoms_μB": {"Ti": 0.63}, "their_moment_within_spheres_in_the_crystal_μB": {"Ti": 0.47}}, "structure": {"cell": {"a": 14.824, "b": 3.894, "c": 9.111, "beta": 98.34}, "sites": [["Sr", "4i", 0.4514, 0, 0.2213], ["Ti", "4i", 0.1209, 0, 0.0982], ["Ti", "4i", 0.1644, 0, 0.4435], ["Ti", "4i", 0.2446, 0, 0.7745], ["O", "2a", 0, 0, 0], ["O", "4i", 0.0647, 0, 0.2996], ["O", "4i", 0.1249, 0, 0.6205], ["O", "4i", 0.1656, 0, 0.9153], ["O", "4i", 0.2362, 0, 0.2494], ["O", "4i", 0.3006, 0, 0.5692], ["O", "4i", 0.376, 0, 0.8862]], "relaxed_in": "r²SCAN+U (U = 1.4 eV on Ti)", "starting_structure": "a measured one from the Crystallography Open Database", "slab": {"atoms": 126, "thickness_A": 18.4, "surface_cell": {"a": 7.79, "b": 11.05, "gamma": 79.9}}}, "ground_state": {"method": "r²SCAN+U", "program": "dft", "energy_above_hull_meV_per_atom": 16, "magnetic_order": "antiferromagnetic"}, "notes_on_the_results": {"notes": ["A calculation of the band edges in HSE06 failed, since the slab's spins changed in one of its runs.", "The cut breaks 9.4 Sr–O (2.76 Å) and 4.7 Ti–O (1.86 Å) bonds per nm², besides 4.7 Sr–O (3.24 Å) contacts, for the two new faces together."]}, "run_times": {"this_property": ["The learned potential PET-OMat, first guess at the structure, which DFT may not use (42 atoms): 13 s on 4 vCPUs (Intel Xeon).", "The learned potential PET-OMat, screening and relaxations of candidate slabs, 4 runs: from 2.1 min (at most 96 atoms, 1 face) to 10 min (at most 200 atoms, 6 faces) on 16 vCPUs (AMD EPYC), summing to 24 min.", "r²SCAN+U relaxation in a fixed cell, 3 runs (84 atoms, spin-polarised, cell with vacuum): from 23 min (9 k-points, 7 steps) to 93 min (9 k-points, 17 steps) on 16 vCPUs (AMD EPYC), summing to 2.7 h.", "r²SCAN+U relaxation in a fixed cell, 6 runs (spin-polarised, cell with vacuum): from 21 min (126 atoms, 6 k-points, 8 steps) to 2.0 h (126 atoms, 20 k-points, 8 steps) on 32 vCPUs, summing to 7.0 h.", "r²SCAN+U single point, 9 runs (spin-polarised): from 65 s (42 atoms, 4×4×4 k-mesh) to 32 min (84 atoms, 16 k-points, cell with vacuum) on 16 vCPUs, summing to 79 min.", "r²SCAN+U single point, 12 runs (spin-polarised): from 3.7 min (42 atoms, 378 k-points) to 7.0 h (126 atoms, 56 k-points, cell with vacuum) on 32 vCPUs, summing to 14 h.", "r²SCAN+U single point with band energies, 4 runs (126 atoms, spin-polarised, cell with vacuum): from 19 min (12 k-points, bands at 17 k-points) to 2.3 h (16 k-points, bands at 20 k-points) on 32 vCPUs, summing to 4.5 h.", "r²SCAN+U single point with band energies, 2 runs (42 atoms, bands at 1 k-point, spin-polarised): 36 s (18 k-points) and 72 s (48 k-points) on 16 vCPUs (Intel Xeon).", "HSE06 single point with band energies (42 atoms, 18 k-points, bands at 5 k-points, spin-polarised): 17 min on 32 vCPUs (AMD EPYC).", "HSE06 single point, 4 runs (84 atoms, spin-polarised, cell with vacuum): from 2.4 h (6 k-points) to 6.3 h (9 k-points) on 32 vCPUs, summing to 14 h.", "r²SCAN+U relaxation in a fixed cell, with its SCF unconverged (84 atoms, 9 k-points, spin-polarised, cell with vacuum): 16 min on 16 vCPUs (AMD EPYC).", "r²SCAN+U single point, with its SCF unconverged (126 atoms, 56 k-points, spin-polarised, cell with vacuum): 5.2 h on 32 vCPUs (Intel Xeon).", "r²SCAN+U single point, out of memory (126 atoms, 56 k-points, spin-polarised, cell with vacuum): 44 s on 32 vCPUs (Intel Xeon).", "HSE06 single point, with its SCF unconverged (84 atoms, 9 k-points, spin-polarised, cell with vacuum): 12 min on 32 vCPUs (AMD EPYC).", "Together these used 1541 vCPU-hours.", "These runs were for 4 cuts of its faces together."]}}